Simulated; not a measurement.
{"formula": "Sr2RuO4", "space_group": "I4/mmm", "property": "Raman spectrum", "method": {"name": "harmonic modes at Γ, from force constants by displacements in r²SCAN", "program": "The DFT code, with our own scripts for the modes and their symmetries", "known_error": "In our tests on 8 metals, half of 23 measured Raman lines were met within 2.1%, but three were 13 to 15% off."}, "notes": ["The lines' areas aren't calculated.", "Scattering by magnons is left out.", "The k-points can move a metal's low modes far: in our tests a denser mesh raised one by half in one metal, and made a large imaginary one real in another.", "Wavevectors q are in the reciprocal axes of the conventional cell.", "The remaining notes are on the crystal's structure and ground state.", "Without a U, r²SCAN can turn an insulating oxide or halide with moments into a metal.", "r²SCAN can give a metal moments that are too large, or that the real one lacks, and can choose the wrong order."], "caution": "Some of these results are doubtful; see the notes after them.", "values": {"lines_allowed_by_symmetry": 4, "strongest_line_cm-1": null, "strongest_line_percent_of_area": null, "strongest_line_efficiency_1e-9_per_cm_per_sr": null, "total_efficiency_1e-9_per_cm_per_sr": null, "lines": [{"frequency_cm-1": 111, "symmetry": "Eg", "kinetic_energy_and_motion": "Sr 100%"}, {"frequency_cm-1": 198, "symmetry": "A1g", "kinetic_energy_and_motion": "Sr 100%"}, {"frequency_cm-1": 235, "symmetry": "Eg", "kinetic_energy_and_motion": "O 100%"}, {"frequency_cm-1": 554, "symmetry": "A1g", "kinetic_energy_and_motion": "O 100%; stretches Ru–O"}], "optical_modes_by_where_symmetry_allows_them": {"Raman": "2A1g + 2Eg", "infrared": "3A2u + 4Eu", "neither Raman nor infrared": "B2u"}}, "structure": {"cell": {"a": 3.89, "c": 12.691}, "sites": [["Sr", "4e", 0, 0, 0.3538], ["Ru", "2a", 0, 0, 0], ["O", "4c", 0, 0.5, 0], ["O", "4e", 0, 0, 0.1618]], "relaxed_in": "r²SCAN", "starting_structure": "a measured one from the Crystallography Open Database"}, "ground_state": {"method": "r²SCAN", "program": "dft", "energy_above_hull_meV_per_atom": 0, "magnetic_order": "ferromagnetic", "kind_of_order_is_decided_in_this_method": false}, "notes_on_the_results": {"notes": ["In r²SCAN the crystal has no gap, so any laser would be in resonance.", "Its harmonic spectrum, by frozen waves, has a mode of 124i cm⁻¹ at q = (1/2, 1/2, 0), so the crystal may distort at 0 K, and all of this is for the undistorted structure. r²SCAN can invent an imaginary mode in a magnetic metal: in our test it gave a stable ferromagnet (hcp Co) a large one, in two programs.", "The remaining notes are on the crystal's structure and ground state.", "The magnetic order is undecided, since the lowest states are too close to rank with confidence.", "The Ru ions lie on a symmetry axis and, by a rough count from the net moment, may have their d level partly filled, and no run started from a Jahn–Teller distortion that alternates from ion to ion. So r²SCAN could have missed a gap that needs such a distortion, or an order of the orbitals or charges.", "The ground state leaves out spin–orbit coupling, which is strong on Ru, and can change or remove the moments, and with them the order and any gap."]}, "run_times": {"this_property": ["r²SCAN finite-difference Γ-point phonons with their ground state (7 atoms, 972 k-points, spin-polarised): 2.5 min on 16 vCPUs (AMD EPYC)."]}}